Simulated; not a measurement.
{"formula": "La8AuGe5", "space_group": "I-4", "property": "plasma frequency and Fermi velocity", "method": {"name": "r²SCAN", "program": "The DFT code and BoltzTraP2 26.3.1", "known_error": "In our tests on 28 metals, its plasma frequencies missed the measured ones by 13% in the median and were mostly too high, most of all in the magnets Fe and FeSn, at 1.7 and 2.6 times the measured."}, "notes": ["BoltzTraP2 interpolated the bands from 537 irreducible k-points. The sums over the Fermi surface are at 300 K, without spin–orbit coupling. The plasma frequency is Drude's, unscreened. All electrons are taken to have one mean free path λ, which isn't calculated. Correlations that make electrons heavier are left out."], "values": {"plasma_frequency_eV": 0.99, "rms_fermi_velocity_1e5_m_per_s": 1.19, "resistivity_times_mean_free_path_1e-16_ohm_m2": 62.9, "lowest_plasma_frequency_eV": 0.73, "highest_plasma_frequency_eV": 1.1, "resistivity_times_mean_free_path_along_best_axis_1e-16_ohm_m2": 51.4, "resistivity_times_mean_free_path_along_worst_axis_1e-16_ohm_m2": 114}, "structure": {"cell": {"a": 9.317, "c": 9.496}, "sites": [["La", "8g", 0.0682, 0.3182, 0.9412], ["La", "8g", 0.0707, 0.1857, 0.3143], ["Au", "2a", 0, 0, 0], ["Ge", "2c", 0, 0.5, 0.25], ["Ge", "8g", 0.1244, 0.2507, 0.6262]], "relaxed_in": "r²SCAN", "starting_structure": "a calculated one from the Alexandria database"}, "ground_state": {"method": "r²SCAN", "program": "dft", "energy_above_hull_meV_per_atom": 26, "magnetic_order": "none"}, "notes_on_the_results": {"notes": ["The plasma frequency is 1.10 eV in the ab plane and 0.73 along c, with a root mean square of 0.99. On their own k-mesh, these sums have 0.78 states per eV and atom at the Fermi level.", "The resistivity times λ is 51.4 × 10⁻¹⁶ Ω m² in the ab plane and 114 along c, with a harmonic mean of 62.9."]}, "run_times": {"this_property": ["r²SCAN single point with band energies, 7 runs (14 atoms, 108 k-points): from 20 s (bands at 32 k-points) to 1.8 min (bands at 537 k-points) on 16 vCPUs (AMD EPYC), summing to 7.5 min.", "BoltzTraP2, band interpolation and Boltzmann transport, 4 runs (14 atoms, 6 bands): from 2 s (32 irreducible k-points) to 4 s (537 irreducible k-points) on 4 vCPUs (Intel Xeon), summing to 13 s.", "Together these used 2.0 vCPU-hours."]}}